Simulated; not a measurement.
{"formula": "Nb6IrSn", "space_group": "Pm-3", "property": "Bader charges", "method": {"name": "r²SCAN, with Bader's analysis of the density", "program": "our DFT code", "known_error": "In our tests on over 100 crystals, our DFT code's and VASP's mean charges of an element differed by 0.01 e in the median, and by about 0.3 e at most, in perchlorates, where our DFT code's match a calculation with all the electrons."}, "notes": ["A Bader charge is not an oxidation state: in a salt it's usually smaller, and in an alloy it also counts how the atoms share the space.", "Our own script averages the atoms' charges, and gives any maximum of the density on a bond between two like atoms of a non-metal or metalloid to those atoms.", "Electrons between the atoms, as in an electride, count as an atom's unless the density has a maximum there.", "The values leave out spin–orbit coupling."], "structure": {"cell": {"a": 5.222}, "sites": [["Nb", "6f", 0.2422, 0, 0.5], ["Ir", "1a", 0, 0, 0], ["Sn", "1b", 0.5, 0.5, 0.5]], "relaxed_in": "r²SCAN", "starting_structure": "a calculated one, made by putting other elements into a structure from the Materials Project or the Crystallography Open Database and relaxing it with the learned potential PET-OMat"}, "values": {"mean_charges_e": {"Nb": 0.53, "Ir": -2.15, "Sn": -1.03}, "mean_basin_volumes_Å3": {"Nb": 16.1, "Ir": 24.0, "Sn": 21.9}}, "ground_state": {"method": "r²SCAN", "program": "our DFT code", "energy_above_hull_meV_per_atom": 46, "magnetic_order": "none"}, "run_times": {"this_property": ["Our DFT code, r²SCAN single point with Bader charges (8 atoms, 686 k-points): 14 s on 4 vCPUs (AMD EPYC)."]}}